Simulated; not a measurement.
{"formula": "InPO4·H2O", "space_group": "P-1", "property": "lattice thermal conductivity", "of": {"temperature_K": 600}, "method": {"name": "the phonons' Boltzmann equation with three-phonon, four-phonon and isotope scattering, and wave-like tunnelling between branches, on forces from r²SCAN", "program": "The DFT code, phono3py 4.13 and FourPhonon 1.3, with our own scripts for the force constants", "known_error": "In our tests near 300 K, some in PBEsol, crystals that were too anharmonic for this method or had imaginary modes came out at 0.3 to 4 times the measured value."}, "notes": ["Wavevectors q are in the reciprocal axes of the conventional cell.", "The remaining notes are on the crystal's structure and ground state.", "The gap in r²SCAN is typically 20 to 30% too narrow, by our tests."], "caution": "Some of these results are doubtful; see the notes after them.", "values": {"conductivity_W_per_m_K": null}, "structure": {"cell": {"a": 5.453, "b": 5.531, "c": 6.563, "alpha": 97.44, "beta": 94.6, "gamma": 107.34}, "sites": [["In", "2i", 0.1404, 0.232, 0.2204], ["H", "2i", 0.4072, 0.8532, 0.2537], ["H", "2i", 0.4161, 0.8735, 0.7868], ["P", "2i", 0.2316, 0.3762, 0.7447], ["O", "2i", 0.0839, 0.271, 0.5307], ["O", "2i", 0.1392, 0.1604, 0.8816], ["O", "2i", 0.1714, 0.618, 0.8413], ["O", "2i", 0.4232, 0.0365, 0.2651], ["O", "2i", 0.4733, 0.5645, 0.2507]], "relaxed_in": "r²SCAN", "starting_structure": "a measured one from the Crystallography Open Database"}, "ground_state": {"method": "r²SCAN", "program": "dft", "energy_above_hull_meV_per_atom": 0, "magnetic_order": "none"}, "notes_on_the_results": {"notes": ["The conductivity isn't settled, since the calculation gives its phonons a mean width of 28.7% of their frequencies, counting none as over 100%, which is too wide for the method, whose limit is 8%. That width may be the method's error, since the crystal has stiff bonds, with phonons up to 3434 cm⁻¹, and where such bonds swing, as in a molecular ion, this method can overstate four-phonon scattering. Without four-phonon scattering, whose calculated rates are unsure once they are so high, the mean width would be 4.8%. The fitted force constants give no imaginary phonon.", "The solution itself came to 2.05 W/(m K), as a mean over directions. That and the figures below may be far off, and count as no values. In our tests, crystals that were too anharmonic mostly came out at 0.4 to 0.9 times their measured conductivities, but CuI at 4 times. The force constants were fitted to the forces in 142 randomly displaced supercells, with Born charges found by perturbation theory with r²SCAN.", "By direction, the solution came to 1.94 W/(m K) along a, 2.41 along b and 1.73 along c, and its principal values are 1.52, 1.91 and 2.72. The lowest lies 22° from the normal to a and b.", "The heat capacity is 3.16 MJ/(m³ K). In displacements as large as classical thermal motion's, the cubic forces are 22% of the harmonic ones. The strongest bonds set that figure, which says little of a loosely held atom. Over all the modes, most of which carry little heat, the phonons' widths are on average 28.7% of their frequencies, and would be 4.8% without four-phonon scattering. Four-phonon collisions make 46% of the scattering of those that carry the heat.", "Half of the heat is carried by phonons below 53 cm⁻¹, and nine tenths below 200, in a spectrum that reaches 3434 and whose widest gap runs from 1646 to 3343. Half is carried by free paths of over 9.3 nm, in modes that hold 0.49% of the heat capacity. Half is carried by phonons that are faster than 3.0 km/s, and half by those that live longer than 2.8 ps. These medians follow whichever modes still carry the heat, so more scattering can raise them.", "By frequency, in steps of 50 cm⁻¹ from zero, the shares of the heat are 45, 38, 5, 3, 2, 2 and 2%, with 5% above 350. By branch, counted from the lowest at each wavevector, the first 6 carry 34, 33, 15, 3, 1 and 1%, and the other 48 together 14%.", "These are the 8 modes with the largest shares of the heat on this mesh of 441 wavevectors, each with its number of equivalent wavevectors, its frequency, speed and lifetime, and their joint share: branch 1 at q = (0, 0, 1/7), ×2, 18 cm⁻¹, 2.7 km/s, 24 ps, 3.0%; branch 2 at q = (1/9, 0, 0), ×2, 27 cm⁻¹, 3.8 km/s, 13 ps, 2.9%; branch 1 at q = (1/9, 0, 0), ×2, 19 cm⁻¹, 2.7 km/s, 24 ps, 2.7%; branch 2 at q = (0, 0, 1/7), ×2, 19 cm⁻¹, 2.6 km/s, 21 ps, 2.4%; branch 2 at q = (0, 1/7, 0), ×2, 33 cm⁻¹, 3.7 km/s, 8.7 ps, 2.4%; branch 3 at q = (1/9, 0, 0), ×2, 36 cm⁻¹, 5.2 km/s, 5.4 ps, 2.2%; branch 3 at q = (0, 0, 1/7), ×2, 45 cm⁻¹, 5.9 km/s, 3.5 ps, 2.0%; branch 1 at q = (1/9, 0, −1/7), ×2, 30 cm⁻¹, 3.4 km/s, 10 ps, 1.8%. The modes nearest Γ also stand for the longer waves that the mesh misses, so their shares, and those of the lowest frequencies, depend on the mesh. The four-phonon rates are sampled at random, so the lifetime and share of a mode that is scattered mostly that way can be far off.", "It would be 59% higher without four-phonon scattering, the same with one isotope of each element, and the same by relaxation times. Tunnelling between modes gives 49% of it, or 1.0 W/(m K), which is left out of the shares of the heat above. Our own correction for the longest sound waves, which phono3py's mesh samples poorly, gives 9% of the conductivity. In grains of 100 nm, whose walls scatter every phonon, it is 1.90 W/(m K), or 93% as much. That includes 1.0 W/(m K) of tunnelling, which was calculated again with the walls' scattering added to the modes' widths. Of the heat in those grains, tunnelling aside, half is carried below 59 cm⁻¹ and nine tenths below 247, and the lowest three branches carry 78%. With tunnelling, the conductivity within such a grain is 1.77 W/(m K) along a, 2.25 along b and 1.59 along c. Tunnelling isn't calculated again for the mean values without four-phonon scattering and with one isotope of each element, but is held at 1.0 W/(m K).", "By the fitted force constants, the lowest optical mode at Γ is 80 cm⁻¹, with 75% of its kinetic energy on In and 18% on O; and the lowest mode of the waves that double the cell, at q = (0, 0, 1/2), is 48 cm⁻¹, with 59% of its kinetic energy on In and 31% on O. A mode can be low because its atoms are heavy, so these shares needn't show which atom is held most loosely.", "At 600 K its phonons are strongly damped. Heat then also shifts their frequencies, which is left out, and can change the value by a third or more. The widths and the four-phonon share may be too high, and the conductivity too low, since the crystal has stiff bonds, with phonons up to 3434 cm⁻¹, and where such bonds swing, as in a molecular ion, this method can overstate four-phonon scattering. Hydrogen's zero-point motion is large, and its effect on the force constants is left out. In our test, r²SCAN gave LiH 1.5 times its measured conductivity, and NaH 3 times a pressed pellet's.", "A separate calculation of its harmonic spectrum, by frozen waves, found no imaginary mode at its own wavevectors."]}, "run_times": {"this_property": ["Drawing of randomly displaced supercells: 3 s on 4 vCPUs (AMD EPYC).", "r²SCAN single point, 108 runs: from 4 s (90 atoms, 4 k-points) to 13 s (90 atoms, 2×2×2 k-mesh) on 16 vCPUs (AMD EPYC), summing to 15 min.", "r²SCAN single point, 38 runs: from 11 s (54 atoms, 6 k-points) to 18 s (54 atoms, 2×2×2 k-mesh) on 4 vCPUs (AMD EPYC), summing to 9.9 min.", "r²SCAN DFPT permittivity and Born charges with their ground state (18 atoms, 60 k-points, further k-points of its own for the field's response): 12 s on 16 vCPUs (AMD EPYC).", "phono3py and FourPhonon, phonon Boltzmann transport with three-phonon scattering and randomly sampled four-phonon processes, after a fit of force constants to given forces (18 atoms, 441 three-phonon q-points): 19 min on 16 vCPUs (AMD EPYC).", "Together these used 9.7 vCPU-hours."]}}